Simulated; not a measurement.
{"formula": "Ni3Rh4Ir", "space_group": "C2/m", "property": "relaxed structure and formation energy", "method": {"name": "r²SCAN", "program": "dft", "known_error": "On magnetic metals in our tests, it missed measured formation enthalpies by 0.08 eV per atom and volumes by 2% on average. Its competing phases and elements may have used any of our builds. Put on one zero, their energies agreed within 0.13 meV per atom in nine of ten, but about one magnetic run in fifty ended in another state."}, "notes": ["A learned potential took the relaxation's first steps, and DFT finished it. No distortion of lower symmetry was looked for, except any that an order of spins or orbitals brings, so the crystal may be unstable against one.", "The values with spin–orbit coupling rest on a further run, with no atom moved and the spins started along c. All the others leave it out.", "The hull is built from a list of measured and predicted phases of these elements, in the same method. Most of those were relaxed by a learned potential and then loosely by DFT, which in a few left the potential's cell as it was.", "In our tests the cohesive energies of 22 transition metals missed by 0.4 eV per atom on average, and a compound carries its elements' errors in proportion.", "The states at the Fermi level are averaged over about 0.1 eV.", "A label such as Ni1 counts that element's sites, in the structure's order.", "The formation energy is relative to ferromagnetic fcc Ni, fcc Rh and fcc Ir.", "Our list of phases has no other structure of this formula, so none was compared.", "r²SCAN can give a metal moments that are too large, or that the real one lacks, and can choose the wrong order."], "values": {"formation_energy_eV_per_atom": 0.028, "energy_above_hull_meV_per_atom": 40, "cohesive_energy_eV_per_atom": 5.33, "band_gap_eV": 0.0, "states_at_fermi_level_per_eV_per_atom": 1.11, "unenhanced_sommerfeld_coefficient_mJ_per_K2_per_mol_of_atoms": 2.61, "density_g_per_cm3": 12.64, "volume_Å3_per_atom": 12.81, "magnetic_order": "ferromagnetic", "kind_of_order_is_decided_in_this_method": true, "net_moment_μB_per_formula_unit": 4.84, "formation_energy_with_spin_orbit_eV_per_atom": 0.024, "band_gap_with_spin_orbit_eV": 0.0, "states_at_fermi_level_with_spin_orbit_per_eV_per_atom": 1.14, "dimensions_of_bonding": 3, "is_polar": false, "nearest_neighbours_Å": {"Ni–Rh": 2.57, "Rh–Ir": 2.62}, "neighbours": {"Ni1": "8 Rh (2 at 2.60, 4 at 2.61 and 2 at 2.63 Å) and 4 Ni at 2.62 Å [cuboctahedron]", "Ni2": "8 Rh at 2.57 to 2.66 Å, 2 Ni at 2.62 Å and 2 Ir at 2.64 Å [cuboctahedron]", "Rh1": "5 Ni at 2.60 to 2.66 Å, 3 Ir (1 at 2.62 and 2 at 2.64 Å) and 4 Rh (2 at 2.64 and 2 at 2.65 Å) [cuboctahedron]", "Rh2": "7 Ni (1 at 2.57, 2 at 2.61 and 4 at 2.63 Å), 4 Rh (2 at 2.61 and 2 at 2.64 Å) and 1 Ir at 2.65 Å [cuboctahedron]", "Ir": "8 Rh (2 at 2.62, 4 at 2.64 and 2 at 2.65 Å) and 4 Ni at 2.64 Å [cuboctahedron]"}, "shortest_distances_of_other_pairs_Å": {"Ir–Ir": 3.72}, "lowest_mixture_of_other_formulas": [{"formula": "Ni4Rh", "space_group": "I4/m", "share_of_atoms": 0.469, "formation_energy_eV_per_atom": -0.002, "structure_is_from": "Alexandria"}, {"formula": "Rh4Ir", "space_group": "I4/m", "share_of_atoms": 0.391, "formation_energy_eV_per_atom": -0.018, "structure_is_from": "Alexandria"}, {"formula": "Rh2Ir", "space_group": "Immm", "share_of_atoms": 0.141, "formation_energy_eV_per_atom": -0.025, "structure_is_from": "Alexandria"}], "energy_above_that_mixture_meV_per_atom": 40}, "structure": {"cell": {"a": 8.29, "b": 3.72, "c": 7.452, "beta": 116.9}, "sites": [["Ni", "2a", 0, 0, 0], ["Ni", "4i", 0.4981, 0, 0.2474], ["Rh", "4i", 0.2475, 0, 0.3724], ["Rh", "4i", 0.253, 0, 0.8786], ["Ir", "2c", 0, 0, 0.5]], "relaxed_in": "r²SCAN", "before_relaxation": {"source": "a calculated one from the Alexandria database", "space_group": "C2/m", "cell": {"a": 8.331, "b": 3.764, "c": 7.547, "beta": 117.03}, "sites": [["Ni", "2a", 0, 0, 0], ["Ni", "4i", 0.4983, 0, 0.2506], ["Rh", "4i", 0.2462, 0, 0.371], ["Rh", "4i", 0.2529, 0, 0.8786], ["Ir", "2c", 0, 0, 0.5]]}}, "run_times": {"relaxation_and_ground_state": ["The learned potential PET-OMat, first guess at the structure, which DFT may not use (8 atoms): 10 s on 4 vCPUs (AMD EPYC).", "r²SCAN single point, 2 runs (8 atoms): 14 s (100 k-points, spin-polarised) and 17 s (450 k-points, light settings) on 4 vCPUs (AMD EPYC).", "r²SCAN single point, 39 runs (spin-polarised): from 10 s (8 atoms, 450 k-points, light settings) to 87 s (16 atoms, 288 k-points, light settings) on 16 vCPUs, summing to 19 min.", "r²SCAN relaxation, 3 runs (spin-polarised, 5 steps): from 18 s (8 atoms, 400 k-points) to 32 s (16 atoms, 200 k-points) on 16 vCPUs (AMD EPYC), summing to 79 s.", "r²SCAN single point (8 atoms, 450 k-points, spin-polarised, light settings): 19 s on 16 vCPUs (AMD EPYC).", "r²SCAN single point (16 atoms, 240 k-points, spin-polarised, light settings): 3.5 min on 32 vCPUs (AMD EPYC).", "r²SCAN single point, with its SCF unconverged (16 atoms, 240 k-points, spin-polarised, light settings): 3.2 min on 16 vCPUs (AMD EPYC).", "r²SCAN single point with band energies, 2 runs (8 atoms, 960 k-points, bands at 294 k-points, spin-polarised): 36 to 39 s each on 16 vCPUs (AMD EPYC).", "r²SCAN single point with density of states (8 atoms, 192 k-points, 1,536-point k-mesh for the density of states, spin-polarised): 22 s on 16 vCPUs (AMD EPYC).", "r²SCAN+SOC single point with density of states (8 atoms, 192 k-points, 1,536-point k-mesh for the density of states): 50 s on 16 vCPUs (AMD EPYC).", "Together these used 9.0 vCPU-hours."]}}